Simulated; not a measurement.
{"formula": "KI", "space_group": "Fm-3m", "property": "the elastic constants, and the bulk, shear and Young's moduli", "method": {"name": "small strains, starting from the crystal as relaxed in revTPSS", "program": "VASP 6.6.1", "run_in": "revTPSS", "as_run": ["VASP strained the relaxed crystal, in revTPSS."], "in_general": "The cell is strained slightly along each independent direction, its atoms are relaxed, and the elastic constants are read from the stresses, in the ground state's own method and magnetic order. The moduli are Hill's means for a dense polycrystal at 0 K. They say how a perfect crystal gives at first, and nothing of when it yields or breaks. Our DFT code, VASP or ABINIT gives the forces and stresses, and our own scripts fit the constants to them. Outside our DFT code they also relax the atoms, and they correct VASP's stress for its cutoff."}, "notes": ["VASP strained the relaxed crystal, in revTPSS."], "structure": {"cell": {"a": 7.163}, "sites": [["K", "4a", 0, 0, 0], ["I", "4b", 0.5, 0.5, 0.5]], "relaxed_in": "revTPSS", "starting_structure": "a measured one from the Crystallography Open Database"}, "values": {"bulk_modulus_in_GPa": 10, "shear_modulus_in_GPa": 6, "Young's_modulus_in_GPa": 14}, "notes_on_the_results": {"notes": ["Elastic constants in GPa (atoms relaxed under strains of about 1%): C₁₁ = 24.3, C₁₂ = 3.1, C₄₄ = 3.6.", "A polycrystal, by Hill's mean: bulk modulus 10.2 GPa, shear modulus 5.6 GPa, Young's modulus 14.3 GPa, Poisson's ratio 0.27."]}, "run_times": {"this_calculation": ["The learned potential PET-OMat, finite-difference Hessian to precondition DFT's relaxation, 2 runs (2 atoms): 1 s each on 4 vCPUs (AMD EPYC).", "VASP, revTPSS relaxation in a fixed cell for the elastic constants, 2 runs (2 atoms, 6×6×6 k-mesh, 1 step): 39 to 41 s each on 4 vCPUs (Intel Xeon).", "Together these used 5.5 vCPU-minutes."]}}